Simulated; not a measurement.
{"film": "amorphous In–Ga–Zn oxide (In:Ga:Zn = 1:4:1)", "defect": "one added H", "series": "Added H atoms in amorphous In–Ga–Zn oxide (In:Ga:Zn = 1:4:1), from site to site", "method": "Plane-wave PAW DFT in our DFT code, at the one k-point (¼, ¼, ¼) and at the film's own fixed lattice. r²SCAN found the structures, with the middle of a smooth cutoff at 330 eV in the searches and then at 540 eV. HSE06, DD-PBE0 and HISS are single points at those structures, at 510 eV. DD-PBE0 has 1/ε∞ = 0.294 of exact exchange, by the film's calculated ε∞, and HISS is a double range-separated hybrid. An even number of electrons was relaxed without spin, and then tested for a lower magnetic state in r²SCAN, but in the hybrids only at saddles with a narrow gap. \"HSE06, relaxed\" is no single point, but has each structure converged again in HSE06. At each charge DFT relaxed starting structures about the site, and for a full shell that stayed there a learned potential proposed more. The lowest form at the site was taken, which needn't be the lowest in the cell. Where hops were searched, it then settled, step by step, into any lower minimum that it reaches with its electrons kept, either over less than 0.2 eV or, if that minimum is no hop away, by a way no higher than its lowest hop. Values are for the settled form unless they say otherwise. H was searched throughout one sphere, of radius 3.5 Å about an O, so its forms lie at different places. At +1 it's a hydroxyl. At −1 it was searched as H⁻ on metal, and separately as a hydroxyl beside two electrons that metals trap within 4.2 Å of the H, and a level takes the lower of those in each method unless it says otherwise. That second search mostly began by drawing two metals together as the O between them made way. It had no learned potential, hops or settling, so how fast its form arises is unknown, and charge 0 wasn't started from it. A hop moves an O or H by over 1.5 Å to another site, or changes what an H is bonded to. It keeps any trapped electrons at every minimum and saddle on its way, and in r²SCAN has a barrier back of at least 0.15 eV. Its barrier is r²SCAN's highest saddle over the start, with no zero-point energy or correction for images. Where it has several, those within 0.1 eV of that one were tested too, and some lower ones, as where its prefactor is large. Its rate adds the waiting time over any of them that lengthens the wait by a quarter or more in some method. An untested one may still be the slowest. A rate is along that one way, and counts no time in any minimum but the start. A hop's end may fall further. A single hop may be undone, so these aren't the activation energies of diffusion. Climbing-image nudged elastic bands (NEBs) ran towards the likeliest neighbouring minima. A saddle was sought at each hump, and any that converged was relaxed down both sides, until saddles, or NEBs with no hump, joined the two ends, or a few rounds had run. The lowest hops found are given, with each sort of end in turn. Rates are from harmonic transition-state theory with quantum modes and no thermal expansion, times Skodje and Truhlar's tunnelling factor for a parabolic barrier. A prefactor is one saddle's rate divided by exp(−barrier/kT), so it includes the zero-point energy, which the barrier leaves out. Every method's rate has r²SCAN's prefactor, in which any other mode within 15 cm⁻¹ of zero counts as 15. The modes are the whole cell's, at the lower cutoff. Structures and charges are r²SCAN's. In, Ga and Zn count as bonded to O within 2.65, 2.35 and 2.5 Å, and to H within 2.45, 2.2 and 2.25. A bond to O is broken or made if it passes that by 0.15 Å on both sides. Coordinates are in Å from the O, the vacant site, the H or the middle of two H.", "film's_making": "The film is modelled by 8 cubic, periodic and stoichiometric cells of 174 atoms, with no surface and no hydrogen of their own. A learned potential cooled each from a melt, at 10 K/ps from 1,900 to 700 K, at no pressure. r²SCAN relaxed the cells to zero pressure, though a cube keeps a shear stress of about 1 GPa, and aged them: it put a vacancy (neutral, and +2) or a proton at each O, or a hydride beside each metal atom, relaxed, undid that and relaxed again, and kept any form that was over 0.04 eV lower with no O–O or metal–metal bond. A wider search can still find lower ones. A sputtered or ALD film isn't made so, and its structure may differ.", "known_errors": "At 34 sites r²SCAN's search was repeated with twice the effort and another seed. Of their 50 lowest barriers, 37 stayed within 0.05 eV. The rest moved by a median of 24%, and three several-fold, mostly as the defect began in another form. At the full cutoff and with opposite finite differences, 12 hops' r²SCAN prefactors moved by 0.08 of a decade (root mean square; 20%), but the harmonic approximation itself wasn't tested. Converged again in cells eight times as large, in r²SCAN at the lower cutoff, 61 barriers moved by 0.10 eV (root mean square; 12% of their mean), and most where the defect rearranges the film widely. Nine more had saddles whose filled level lay over r²SCAN's conduction edge or within 0.3 eV of it, and at least four of those ionised. Even with their electrons kept at the defect, the nine fell by 25% on average (17% in HSE06 at those structures), and two by over 75%. At the same structures, 31 r²SCAN barriers differed in VASP by 0.05 eV (root mean square; 6%). Against the RPA at the same structures, 36 barriers of defects with H were on average 12% lower in r²SCAN, and 7 to 8% in HSE06 and DD-PBE0, while HISS's scattered by 12%. For 24 of bare vacancies, the root mean square difference was 5% in HSE06 and DD-PBE0, 10% in r²SCAN and 14% in HISS. ", "lab_check": "We found no measurement of single hops in a film, or of H⁻'s, so only H⁺'s long-range diffusion was tested. For H⁺ in crystalline In₂O₃, HSE06's diffusivity at 450 °C was 6 times the measured one, within our bar of 30 times, but its activation energy was 44% (0.21 eV) too high, which misses our bar of 25%. In amorphous InGaZnO₄, HSE06's diffusivity (a geometric mean of eight cells) was off from four measured ones by a factor of 12 (from the logarithms' root mean square), within the bar of 30, being about 12 times too low at 100 °C and 19 times too high at 400. Its activation energy was 54% (0.44 eV) over the slope through those four, which misses the bar of 25%, and the other methods' were 46 to 68% over. The search was widened after the first comparison, in which HSE06 had a factor of 14 and 61%. The four are from one study, by way of a later paper's figure, of films rich in H whose ratio we took to be 1:1:1, and don't lie on one line: deuterium's slope up to 200 °C is 0.89 eV, and H's from 300 °C is 1.29. In crystalline ZnO, where we set no bar as measured slopes disagree, HSE06's diffusivity at 300 °C was about 85 times two measured ones, which traps may lower. Models of films' anneals and transistors' drift that were built on like calculations have missed their tests against measurements.", "cell": {"atoms": "In12 Ga48 Zn12 O102", "side_Å": 13.08, "film's_density_g/cm³": 5.53}, "site": "cell 6, site 145, an O that was chosen at random, apart from its cell's others", "charges": [{"charge": "+1", "start": {"hydrogen_is": "a hydroxyl", "hydrogen": [{"nearest_O_Å": 0.97, "next_O_Å": 2.35, "between_those_O_Å": 2.63, "nearest_O's_metals": "Ga at 1.89 Å (4 O), In at 2.35 Å (6 O), Zn at 2.38 Å (5 O)", "Bader_charge_e": 0.6}]}, "search": "18 relaxations at neighbouring places, 27 NEBs and 29 saddles", "hops": [{"hop": "the proton moves to another O", "saddles_on_the_way": 1, "H_moves_Å": [1.43], "film's_change": {"furthest_move": "Zn by 0.28 Å"}, "saddle": {"its_unstable_mode_moves_most": "H", "hydrogen": [{"nearest_O_Å": 1.142, "next_O_Å": 1.32, "between_those_O_Å": 2.35, "nearest_O's_metals": "In at 2.09 Å (5 O), In at 2.12 Å (6 O), In at 2.35 Å (6 O)", "Bader_charge_e": 0.62}], "atoms_within_3.5_Å_of_the_moving_H_xyz": "H 0.00 0.00 0.00; O 0.44 -1.04 -0.19; O -0.27 0.91 0.91; In -0.40 -0.98 2.00; In 2.37 -0.63 0.52; Ga 0.99 2.24 1.03; In 0.04 -2.63 -1.54; O -2.10 -1.79 -1.48; O 2.66 1.35 1.09; O -2.45 -1.38 1.51; O 1.79 -1.18 2.49; O 1.85 1.46 -2.36; O -1.41 1.15 -2.80; Ga -1.72 -0.64 -2.92", "imaginary_wavenumber_cm⁻¹": 783}, "end": {"hydrogen_is": "a hydroxyl", "hydrogen": [{"nearest_O_Å": 0.979, "next_O_Å": 2.0, "between_those_O_Å": 2.59, "nearest_O's_metals": "In at 2.13 Å (5 O), In at 2.16 Å (6 O), In at 2.41 Å (6 O)", "Bader_charge_e": 0.62}]}, "end_over_the_start_eV": {"r²SCAN": 0.33, "HSE06": 0.34, "DD-PBE0": 0.34, "HISS": 0.35, "HSE06, relaxed": 0.33}, "barrier_eV": {"r²SCAN": 0.5, "HSE06": 0.54, "DD-PBE0": 0.57, "HISS": 0.65, "HSE06, relaxed": 0.54}, "barrier's_range_across_methods": {"eV": 0.15, "percent_of_their_mean": 26}, "zero-point_change_eV": -0.12, "rates": {"100 °C": {"prefactor_THz": 240.0, "log10_of_the_rate_per_second": {"r²SCAN": 7.6, "HSE06": 7.1, "DD-PBE0": 6.7, "HISS": 5.6, "HSE06, relaxed": 7.0}, "range_in_decades": 2.0, "H's_rate_over_D's": 3.5}, "250 °C": {"prefactor_THz": 77.0, "log10_of_the_rate_per_second": {"r²SCAN": 9.1, "HSE06": 8.7, "DD-PBE0": 8.4, "HISS": 7.6, "HSE06, relaxed": 8.7}, "range_in_decades": 1.4, "H's_rate_over_D's": 2.6}, "400 °C": {"prefactor_THz": 43.0, "log10_of_the_rate_per_second": {"r²SCAN": 9.9, "HSE06": 9.6, "DD-PBE0": 9.4, "HISS": 8.8, "HSE06, relaxed": 9.6}, "range_in_decades": 1.1, "H's_rate_over_D's": 2.2}}}, {"hop": "the proton moves to another O", "saddles_on_the_way": 1, "H_moves_Å": [2.2], "film's_change": {"furthest_move": "Zn by 0.77 Å", "move_over_0.5_Å": "1 Zn", "bonds_broken": "1 Zn–O", "bonds_made": "1 Zn–O"}, "saddle": {"its_unstable_mode_moves_most": "H", "hydrogen": [{"nearest_O_Å": 1.207, "next_O_Å": 1.25, "between_those_O_Å": 2.46, "nearest_O's_metals": "Ga at 1.86 Å (4 O), In at 2.14 Å (5 O)", "Bader_charge_e": 0.61}], "atoms_within_3.5_Å_of_the_moving_H_xyz": "H 0.00 0.00 0.00; O -0.75 0.95 0.00; O 0.78 -0.98 0.14; Zn 0.35 -0.32 2.15; Ga 2.32 0.06 0.07; Ga -2.05 0.22 -1.12; O 1.90 0.82 1.70; O -1.48 -1.03 2.18; O 2.45 1.34 -1.22; In -0.52 3.03 0.44; O -2.10 -1.50 -1.83; O -1.58 0.89 -2.79; In 0.87 -3.19 0.77", "imaginary_wavenumber_cm⁻¹": 933}, "end": {"hydrogen_is": "a hydroxyl", "hydrogen": [{"nearest_O_Å": 0.984, "next_O_Å": 1.88, "between_those_O_Å": 2.83, "nearest_O's_metals": "Ga at 1.91 Å (4 O), In at 2.18 Å (5 O)", "Bader_charge_e": 0.61}]}, "end_over_the_start_eV": {"r²SCAN": 0.72, "HSE06": 0.72, "DD-PBE0": 0.73, "HISS": 0.76, "HSE06, relaxed": 0.72}, "barrier_eV": {"r²SCAN": 0.89, "HSE06": 0.93, "DD-PBE0": 0.97, "HISS": 1.08, "HSE06, relaxed": 0.94}, "barrier's_range_across_methods": {"eV": 0.19, "percent_of_their_mean": 20}, "zero-point_change_eV": -0.14, "rates": {"100 °C": {"prefactor_THz": 280.0, "log10_of_the_rate_per_second": {"r²SCAN": 2.5, "HSE06": 1.9, "DD-PBE0": 1.3, "HISS": -0.1, "HSE06, relaxed": 1.8}, "range_in_decades": 2.6, "H's_rate_over_D's": 3.4}, "250 °C": {"prefactor_THz": 83.0, "log10_of_the_rate_per_second": {"r²SCAN": 5.4, "HSE06": 5.0, "DD-PBE0": 4.6, "HISS": 3.5, "HSE06, relaxed": 4.9}, "range_in_decades": 1.9, "H's_rate_over_D's": 2.6}, "400 °C": {"prefactor_THz": 44.0, "log10_of_the_rate_per_second": {"r²SCAN": 7.0, "HSE06": 6.7, "DD-PBE0": 6.4, "HISS": 5.6, "HSE06, relaxed": 6.6}, "range_in_decades": 1.4, "H's_rate_over_D's": 2.2}}}, {"hop": "the proton moves to another O", "saddles_on_the_way": 1, "H_moves_Å": [1.61], "film's_change": {"furthest_move": "O by 0.60 Å", "move_over_0.5_Å": "1 O", "bonds_broken": "1 Ga–O and 1 Zn–O", "bonds_made": "1 Ga–O"}, "saddle": {"its_unstable_mode_moves_most": "H", "hydrogen": [{"nearest_O_Å": 1.209, "next_O_Å": 1.34, "between_those_O_Å": 2.55, "nearest_O's_metals": "Ga at 1.83 Å (4 O), Ga at 1.89 Å (5 O)", "Bader_charge_e": 0.63}], "atoms_within_3.5_Å_of_the_moving_H_xyz": "H 0.00 0.00 0.00; O -0.13 -0.07 -1.20; O 0.12 0.05 1.33; Ga -0.97 -1.59 -1.77; O 0.94 -2.35 0.56; Ga 1.52 1.19 1.73; Ga 0.64 0.77 -2.70; O -2.91 -0.24 -0.04; O 2.57 0.54 -1.78; Ga -2.74 1.47 0.70; O 1.83 2.55 0.57; O -2.22 2.05 -1.02; In 0.07 -2.10 2.45; O -1.74 -2.86 -0.67; Zn -0.80 1.03 3.17; O -1.70 2.32 1.94; In 2.80 -1.74 1.15", "imaginary_wavenumber_cm⁻¹": 1172}, "end": {"hydrogen_is": "a hydroxyl", "hydrogen": [{"nearest_O_Å": 0.972, "next_O_Å": 2.54, "between_those_O_Å": 3.49, "nearest_O's_metals": "Ga at 1.87 Å (4 O), Ga at 1.90 Å (5 O)", "Bader_charge_e": 0.63}]}, "end_over_the_start_eV": {"r²SCAN": 0.52, "HSE06": 0.49, "DD-PBE0": 0.48, "HISS": 0.44, "HSE06, relaxed": 0.49}, "barrier_eV": {"r²SCAN": 1.0, "HSE06": 1.0, "DD-PBE0": 1.03, "HISS": 1.08, "HSE06, relaxed": 1.01}, "barrier's_range_across_methods": {"eV": 0.08, "percent_of_their_mean": 8}, "zero-point_change_eV": -0.12, "rates": {"100 °C": {"prefactor_THz": 960.0, "log10_of_the_rate_per_second": {"r²SCAN": 1.4, "HSE06": 1.4, "DD-PBE0": 1.0, "HISS": 0.4, "HSE06, relaxed": 1.4}, "range_in_decades": 1.0, "H's_rate_over_D's": 7.1}, "250 °C": {"prefactor_THz": 190.0, "log10_of_the_rate_per_second": {"r²SCAN": 4.6, "HSE06": 4.6, "DD-PBE0": 4.3, "HISS": 3.9, "HSE06, relaxed": 4.6}, "range_in_decades": 0.7, "H's_rate_over_D's": 3.7}, "400 °C": {"prefactor_THz": 86.0, "log10_of_the_rate_per_second": {"r²SCAN": 6.4, "HSE06": 6.4, "DD-PBE0": 6.2, "HISS": 5.8, "HSE06, relaxed": 6.4}, "range_in_decades": 0.6, "H's_rate_over_D's": 2.7}}}]}, {"charge": "−1", "start": {"hydrogen_is": "H on metal", "hydrogen": [{"nearest_O_Å": 2.469, "its_metals": "Ga at 1.66 Å (4 O), Zn at 1.91 Å (5 O)", "Bader_charge_e": -0.48}]}, "search": "22 relaxations at neighbouring places, 13 NEBs and 16 saddles", "ionising": "It can give electrons to the conduction band, as it becomes a hydroxyl. In r²SCAN the lowest such way found has its top 1.17 eV over the start. That is only an upper bound, and has no rate, since the band lies well over its true edge at this k-point.", "hops": [{"hop": "H moves among the metals", "saddles_on_the_way": 1, "at_the_highest": "a rearrangement on the way", "H_moves_Å": [3.45], "film's_change": {"furthest_move": "O by 1.48 Å", "move_over_0.5_Å": "1 O", "bonds_made": "1 Ga–O"}, "saddle": {"its_unstable_mode_moves_most": "O", "hydrogen": [{"nearest_O_Å": 2.514, "its_metals": "Ga at 1.65 Å (4 O), In at 2.31 Å (5 O)", "Bader_charge_e": -0.47}], "moving_O's_metals": "Ga at 1.80 Å (4 O), Ga at 1.91 Å (4 O)", "atoms_within_3.5_Å_of_the_moving_O_xyz": "O 0.00 0.00 0.00; Ga -1.36 1.06 0.51; Ga 0.19 -1.90 0.09; Ga 1.13 2.00 -0.50; O 1.90 -1.49 -0.71; H -1.29 -2.02 0.82; O -0.28 2.64 0.53; O 1.11 1.22 -2.18; Ga 1.87 -0.44 -2.21; O -2.75 1.12 -0.66; O -1.86 1.19 2.29; O 2.83 1.75 0.22; O -0.21 -3.16 -1.43", "imaginary_wavenumber_cm⁻¹": 78}, "end": {"hydrogen_is": "H on metal", "hydrogen": [{"nearest_O_Å": 2.393, "its_metals": "Ga at 1.58 Å (4 O), In at 2.20 Å (5 O)", "Bader_charge_e": -0.42}]}, "end_over_the_start_eV": {"r²SCAN": -0.22, "HSE06": -0.2, "DD-PBE0": -0.2, "HISS": -0.17, "HSE06, relaxed": -0.21}, "barrier_eV": {"r²SCAN": 0.99, "HSE06": 0.94, "DD-PBE0": 0.92, "HISS": 0.91, "HSE06, relaxed": 0.94}, "barrier's_range_across_methods": {"eV": 0.07, "percent_of_their_mean": 8}, "zero-point_change_eV": 0.02, "rates": {"100 °C": {"prefactor_THz": 1.9, "log10_of_the_rate_per_second": {"r²SCAN": -1.1, "HSE06": -0.4, "DD-PBE0": -0.1, "HISS": 0.0, "HSE06, relaxed": -0.5}, "range_in_decades": 1.0, "H's_rate_over_D's": 1.1}, "250 °C": {"prefactor_THz": 2.1, "log10_of_the_rate_per_second": {"r²SCAN": 2.8, "HSE06": 3.3, "DD-PBE0": 3.5, "HISS": 3.5, "HSE06, relaxed": 3.2}, "range_in_decades": 0.7, "H's_rate_over_D's": 1.0}, "400 °C": {"prefactor_THz": 2.2, "log10_of_the_rate_per_second": {"r²SCAN": 5.0, "HSE06": 5.3, "DD-PBE0": 5.5, "HISS": 5.5, "HSE06, relaxed": 5.3}, "range_in_decades": 0.6, "H's_rate_over_D's": 1.0}}}, {"hop": "from H on metal to a hydroxyl", "saddles_on_the_way": 1, "H_moves_Å": [3.45], "film's_change": {"furthest_move": "Ga by 1.26 Å", "move_over_0.5_Å": "3 Ga, 4 O and 1 In", "bonds_broken": "1 In–O and 5 Ga–O", "bonds_made": "1 In–O and 3 Ga–O"}, "saddle": {"its_unstable_mode_moves_most": "H", "hydrogen": [{"nearest_O_Å": 1.388, "next_O_Å": 2.74, "between_those_O_Å": 3.76, "nearest_O's_metals": "Ga at 1.82 Å (4 O), In at 2.27 Å (6 O)", "its_metals": "Ga at 1.70 Å (3 O)", "Bader_charge_e": 0.01}], "atoms_within_3.5_Å_of_the_moving_H_xyz": "H 0.00 0.00 0.00; O 0.05 -1.06 -0.89; Ga -0.49 1.27 1.01; Ga 1.86 -0.92 -0.78; Ga -1.11 1.33 -2.00; O -1.73 0.40 2.09; O -1.39 2.35 -0.46; O -0.47 -2.42 1.51; O 0.68 1.63 -2.30; Ga -1.91 -1.40 2.05; O 2.63 -1.65 0.82; O 1.65 0.68 2.69; O -2.33 -0.10 -2.30; In -0.61 -3.20 -0.48; Zn 2.08 2.41 -0.99; O 3.15 0.48 -0.99", "imaginary_wavenumber_cm⁻¹": 1032}, "end": {"hydrogen_is": "a hydroxyl", "hydrogen": [{"nearest_O_Å": 0.967, "next_O_Å": 2.45, "between_those_O_Å": 2.68, "nearest_O's_metals": "Ga at 2.09 Å (4 O), In at 2.26 Å (6 O)", "Bader_charge_e": 0.55}], "trapped_electrons": {"of_the_highest_filled_level": "Ga with 3 O has 22% (and gains 0.73 e), Ga with 4 O has 16% (and gains 0.45 e)", "closest_of_those_metals": "Ga–Ga at 2.46 Å, against 3.32 in the perfect film"}}, "end_over_the_start_eV": {"r²SCAN": -0.03, "HSE06": -0.14, "DD-PBE0": -0.14, "HISS": -0.14, "HSE06, relaxed": -0.14}, "barrier_eV": {"r²SCAN": 1.23, "HSE06": 1.31, "DD-PBE0": 1.36, "HISS": 1.46, "HSE06, relaxed": 1.31}, "barrier's_range_across_methods": {"eV": 0.24, "percent_of_their_mean": 18}, "zero-point_change_eV": -0.07, "rates": {"100 °C": {"prefactor_THz": 120.0, "log10_of_the_rate_per_second": {"HSE06": -3.6, "DD-PBE0": -4.3, "HISS": -5.7, "HSE06, relaxed": -3.7}, "range_in_decades": 2.1, "H's_rate_over_D's": 2.9}, "250 °C": {"prefactor_THz": 53.0, "log10_of_the_rate_per_second": {"HSE06": 1.1, "DD-PBE0": 0.6, "HISS": -0.4, "HSE06, relaxed": 1.1}, "range_in_decades": 1.5, "H's_rate_over_D's": 2.0}, "400 °C": {"prefactor_THz": 38.0, "log10_of_the_rate_per_second": {"HSE06": 3.8, "DD-PBE0": 3.4, "HISS": 2.6, "HSE06, relaxed": 3.8}, "range_in_decades": 1.1, "H's_rate_over_D's": 1.7}}, "notes": ["At the saddle, in r²SCAN, the highest filled level lies over the conduction edge or within 0.3 eV of it, so in a larger cell the band may take its electrons."]}]}], "note_on_the_runs": "A run of rough relaxations has up to four, with the time of all and the steps of the longest.", "run_times": ["rough r²SCAN relaxations of a search, in our DFT code, 11 runs (175 atoms): 259 to 781 s each on 4 vCPUs (AMD EPYC, Intel Xeon).", "rough r²SCAN bands, with their saddles and descents, in our DFT code, 40 runs (175 atoms): 404 to 9,112 s each on 4 vCPUs (AMD EPYC, Intel Xeon).", "r²SCAN saddle search and single point, in our DFT code, 6 runs (175 atoms): 210 to 454 s each on 8 vCPUs (AMD EPYC, Intel Xeon).", "single points in HSE06, DD-PBE0, HISS, with the search for lower states, in our DFT code, 10 runs (175 atoms): 42 to 110 s each on one H100.", "HSE06 saddle search and single point, in our DFT code, 5 runs (175 atoms): 32 to 44 s each on one H100.", "r²SCAN relaxation and single point, in our DFT code, 5 runs (175 atoms): 165 to 374 s each on 8 vCPUs (AMD EPYC, Intel Xeon).", "HSE06 relaxation and single point, in our DFT code, 5 runs (175 atoms): 24 to 34 s each on one H100.", "the whole cell's rough r²SCAN force constants, by finite differences, in our DFT code, 7 runs (175 atoms): 205 to 275 s each on one H100."]}